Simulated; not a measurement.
{"subject": "A step of wet etching: the Si–O bond of SiF₃–OAl(OH)₂(H₂O), attacked in water by water, helped by H₃PO₄, with 3 further water molecules", "context": "The cluster is a free molecule that stands for one site of a silicate of Al, with no lattice to hold it. A metal starts with at most four neighbours here, fewer than it has in many solids, and so may react far more easily than its film. Its levels include its uptake of water, which is taken to be fast, so they aren't like for like with a nonmetal's. It can take up only the case's own few waters, which it shares with any second metal, so it may still have too few. The etchant is met in hot phosphoric acid. Clusters and etchants are crossed systematically, so this needn't be a workable etch, and one step's rate isn't a film's etch rate.", "cluster_smiles": "[OH][Al]([OH])(<-[OH2])[O:2][Si:1](F)(F)F", "etchant_smiles": "[OH2:3].OP(O)(O)=O", "numbered_atoms": "1 is the centre, 2 leaves it, and 3 or an atom like it attacks. Protons on N, O, S and halogens are free to move, so the names are of the starting forms.", "total_charge": 0, "method": {"search": "A learned potential (OrbMol-v2), with a correction for the solvent that we fitted to DFT, searched at random for the complexes, intermediates and saddles, with protons passing directly or by way of the other molecules. It kept only paths on which the named etchant breaks the named bond, though a water may bind the centre too, and which leave the cluster's other bonds whole. So an attack by another of the molecules, on another bond or on a capping group may be faster. It also left out structures with a further bridge to a metal, which can be much lower. Most of that search ran on a quicker network that we taught to copy the potential, which then refined the lowest. A second search tried more of the waters on each metal, and other ways of sharing them and their protons, at the minima and saddles of the likelier paths, and a third did so again at those that then seemed to decide the barrier. DFT converged those that seemed clearly lower, and ωB97M-V chose among them. B3LYP-D4 binds each of a metal's ligands about 10 kJ/mol more weakly than ωB97M-V. That, and its liking for H₃O⁺, were then allowed for in choosing those forms, the paths and the side wells. All structures are closed shells, so no path by way of radicals, or of the solid's own electrons and holes, was searched.", "structures_and_vibrations": "B3LYP-D4 in PySCF, in a C-PCM continuum of water with SMD's radii (but at least 2 Å for metals), then converged the lowest candidates, followed each saddle downhill to both its ends by relaxations in short steps, and gave the vibrations, by differences of its forces. Its basis is def2-SVP on H to F, and def2-TZVP on heavier atoms without the main groups' f functions, with diffuse functions on N, chalcogens and halogens. Every structure, vibration and energy here is from DFT or beyond. ", "energies": "Final energies are single points by PySCF, in the def2-TZVPD basis with density fitting, in SMD's continuum of water at 25 °C, with SMD18's radii for Br and I and at least 2 Å for each metal. Elements past Kr have def2's scalar-relativistic core potentials, and there is no other relativity, no spin–orbit coupling and no counterpoise correction. The second continuum is C-PCM, with 1.2 times the van der Waals radii (1.32 Å for H, and at least 2.4 Å for metals) and no surface tensions. The values in a vacuum are on the same structures. There most ions with two or more negative charges don't bind their last electrons, which only the basis holds in. CCSD(T) is a composite estimate of its basis limit in a vacuum, with ωB97M-V's solvation energy added: Hartree–Fock in quadruple zeta, MP2's correlation extrapolated from triple and quadruple zeta (both by PySCF), and Psi4's DLPNO-CCSD(T) less its local MP2 in triple zeta, with its normal cut-offs, but for a tight one on pairs and looser ones on triples. The bases are jun-cc-pV(n+d)Z for H, B to F and Al to Cl, cc-pwCVnZ for the d block, and aug-cc-pwCVnZ less its highest diffuse shell for the heavier p block, with core potentials from Cu on. The d block's outer cores and the heavier p block's d shells are correlated, and other cores are frozen. On 14 small reactions of ours, the local approximation was 0.014 eV (0.6% of their mean size) from canonical CCSD(T) on average, and at most 0.04 eV (3%), and bound every complex a little too weakly.", "charges_and_bond_orders": "Charges, Wiberg's bond orders (both in intrinsic atomic orbitals) and frontier levels are ωB97M-V's in SMD. Atoms are numbered by their lines in that point's own structure, and angles are in degrees.", "free_energies": "A free energy adds to each method's energy the zero-point and thermal terms of a rigid rotor and harmonic oscillator, with Grimme's free-rotor entropy for soft modes, at 1 mol/L. Each state is the lowest arrangement that was found for it, with no symmetry number or entropy of conformers, so values are for one bond. Changes of conformer and of hydrogen bonds, the moves of protons away from an intermediate's centre or within the reactants' and products' complexes, and a metal's uptake of water are all taken to be fast.", "barriers_and_rates": "The barrier is the largest rise in free energy along the path, from the separate reactants, their complex, or any intermediate that is reached before that rise's top. B3LYP-D4, with estimated thermal terms, judges which minima off the path are so reached. But where such a minimum seemed deep enough to raise the barrier, and its way in lay within about 30 kJ/mol of that top, ωB97M-V at 25 °C settles it for all methods. Every method's barrier is along the path that is lowest by ωB97M-V, which needn't be its own lowest. Rates are Eyring's, with no tunnelling or recrossing. The continuum is that of pure water at 25 °C at every temperature, which is a rough stand-in for a hot or concentrated bath, and its own entropy is counted in the energy. Bringing molecules together costs a gas's entropy here, so a barrier from the separate reactants probably grows too fast with temperature, by roughly 15 kJ/mol in 100 K, and these rates give no reliable activation energy."}, "known_errors": "These calculations missed their check against measurements, in every method. On 31 measured rates of molecules in water, ωB97M-V's barriers are 13 kJ/mol (17%) off on average, which is over a hundredfold in rate. It orders 49 of 53 clearly different pairs of molecules' rates rightly, but its differences are about as far off as the measured ones are large. Against 19 etch rates of Si, Ge and their compounds, each taken as one site's barrier, it's 27 kJ/mol (30%) off, and orders only 16 of 21 clear pairs rightly, so it doesn't predict selectivities. Its 22 activation energies are 30 kJ/mol (51%) too low on average. No molecule tested an oxidation, fluoride's attack on Si, or any bond of Si or Ge but Si–O, and nothing tested HfO₂, ZrO₂, a low-k film or any III–V compound but AlN. For Si–O bonds, ωB97M-V's barriers are 13 kJ/mol (19%) too high on average for four methylsiloxanes with H₃O⁺ and OH⁻, but 30 (30%) too low against six etch rates of silica. Water's own path also runs in such a bath, so a barrier above water's doesn't mean that this etchant slows the step. In our own tests, three new searches in place of the one, with an earlier and less thorough way of following them up, moved 102 barriers by 4 kJ/mol (6%) on average, 13 of them by over 10, and by at most 26. Converging and vibrating the structures again in a triple-zeta basis on every atom moved 21 smaller cases' barriers by 1.2 kJ/mol (1.4%) on average, and by at most 4. The forces leave out the grid's response. Adding it, on a finer grid, moved 34 structures' free energies by 0.3 kJ/mol on average (0.4% of a typical barrier), and by at most 3.", "separate_reactants": {"about": "The zero of every level is the cluster alone at 1 mol/L, and the etchant together with its waters at 1 mol/L, each in the continuum. Its metal has taken up no more water there, so the other levels include any that it then binds.", "cluster": {"centre": "Si6", "centre's_charge": 2.13, "centre's_neighbours": [{"atoms": "Si6–O5", "group": "O(Al), which leaves", "length_ang": 1.558, "bond_order": 0.89, "charge": -1.06, "hydrogen_bonds_accepted": 0}, {"atoms": "Si6–F7", "group": "F", "length_ang": 1.594, "bond_order": 0.65, "charge": -0.57, "hydrogen_bonds_accepted": 0, "angle_from_the_leaving_atom": 113}, {"atoms": "Si6–F8", "group": "F", "length_ang": 1.595, "bond_order": 0.64, "charge": -0.57, "hydrogen_bonds_accepted": 0, "angle_from_the_leaving_atom": 114}, {"atoms": "Si6–F9", "group": "F", "length_ang": 1.594, "bond_order": 0.65, "charge": -0.57, "hydrogen_bonds_accepted": 0, "angle_from_the_leaving_atom": 113}], "highest_filled_eV": -11.06, "lowest_empty_eV": 0.412, "imaginary_modes_counted_as_real_per_cm": ["29i"]}, "etchant_with_its_waters": {"molecules": "H₃PO₄ + 4 H₂O", "highest_filled_eV": -11.133}}, "mechanism": "associative: the centre takes a new group, and the bond breaks afterwards", "lowest_path_found": [{"point": "the reactants' complex", "molecules": "AlSiH₁₀O₆F₃²⁺ + HPO₄²⁻ + 2 H₂O", "free_energy_at_25_C_kJ_per_mol": {"ωB97M-V": -35.1, "PBE0-D3(BJ)": -35.2, "r²SCAN-D4": -48.9, "LC-ωPBE-D3(BJ)": -39.1, "ωB97M-V in C-PCM": -29.8}, "energy_without_thermal_terms_by_ωB97M-V_kJ_per_mol": -112.6, "centre": "Si6", "centre's_charge": 2.1, "centre's_neighbours": [{"atoms": "Si6–O5", "group": "O(Al), which leaves", "length_ang": 1.559, "bond_order": 0.92, "charge": -1.06, "hydrogen_bonds_accepted": 0}, {"atoms": "Si6–F7", "group": "F", "length_ang": 1.597, "bond_order": 0.64, "charge": -0.58, "hydrogen_bonds_accepted": 0, "angle_from_the_leaving_atom": 112}, {"atoms": "Si6–F8", "group": "F", "length_ang": 1.598, "bond_order": 0.64, "charge": -0.58, "hydrogen_bonds_accepted": 0, "angle_from_the_leaving_atom": 115}, {"atoms": "Si6–F9", "group": "F", "length_ang": 1.598, "bond_order": 0.63, "charge": -0.58, "hydrogen_bonds_accepted": 0, "angle_from_the_leaving_atom": 115}]}, {"point": "saddle 1", "what": "Between the two ends of its descents, Si6–O16 forms and H28 moves from O16 to O4.", "unstable_mode_per_cm": "196i", "that_mode_mostly_changes": ["Si6–O16"], "free_energy_at_25_C_kJ_per_mol": {"ωB97M-V": -8.9, "PBE0-D3(BJ)": 0.4, "r²SCAN-D4": -15.3, "LC-ωPBE-D3(BJ)": -6.0, "ωB97M-V in C-PCM": -16.7}, "energy_without_thermal_terms_by_ωB97M-V_kJ_per_mol": -93.5, "centre": "Si6", "centre's_charge": 2.03, "centre's_neighbours": [{"atoms": "Si6–O5", "group": "O(Al), which leaves", "length_ang": 1.569, "bond_order": 0.9, "charge": -1.06, "hydrogen_bonds_accepted": 0}, {"atoms": "Si6–F7", "group": "F", "length_ang": 1.613, "bond_order": 0.61, "charge": -0.59, "hydrogen_bonds_accepted": 0, "angle_from_the_leaving_atom": 122}, {"atoms": "Si6–F8", "group": "F", "length_ang": 1.611, "bond_order": 0.62, "charge": -0.58, "hydrogen_bonds_accepted": 0, "angle_from_the_leaving_atom": 122}, {"atoms": "Si6–F9", "group": "F", "length_ang": 1.667, "bond_order": 0.54, "charge": -0.59, "hydrogen_bonds_accepted": 1, "angle_from_the_leaving_atom": 102}, {"atoms": "Si6–O16", "group": "OH₂", "length_ang": 2.216, "bond_order": 0.24, "charge": -0.72, "hydrogen_bonds_accepted": 1, "angle_from_the_leaving_atom": 86}], "other_changing_bonds": [{"atoms": "O4–H28", "length_ang": 1.507, "bond_order": 0.19}, {"atoms": "O16–H28", "length_ang": 1.032, "bond_order": 0.64}]}, {"point": "intermediate 1", "what": "an adduct", "molecules": "AlSiH₁₁O₇F₃⁺ + H₂PO₄⁻ + H₂O", "free_energy_at_25_C_kJ_per_mol": {"ωB97M-V": -32.4, "PBE0-D3(BJ)": -21.0, "r²SCAN-D4": -35.8, "LC-ωPBE-D3(BJ)": -34.1, "ωB97M-V in C-PCM": -27.4}, "energy_without_thermal_terms_by_ωB97M-V_kJ_per_mol": -122.5, "centre": "Si6", "centre's_charge": 1.97, "centre's_neighbours": [{"atoms": "Si6–O5", "group": "O(Al), which leaves", "length_ang": 1.608, "bond_order": 0.8, "charge": -1.08, "hydrogen_bonds_accepted": 0}, {"atoms": "Si6–F7", "group": "F", "length_ang": 1.797, "bond_order": 0.42, "charge": -0.63, "hydrogen_bonds_accepted": 1, "angle_from_the_leaving_atom": 93}, {"atoms": "Si6–F8", "group": "F", "length_ang": 1.699, "bond_order": 0.5, "charge": -0.66, "hydrogen_bonds_accepted": 0, "angle_from_the_leaving_atom": 96}, {"atoms": "Si6–F9", "group": "F", "length_ang": 1.646, "bond_order": 0.58, "charge": -0.61, "hydrogen_bonds_accepted": 0, "angle_from_the_leaving_atom": 119}, {"atoms": "Si6–O16", "group": "OH", "length_ang": 1.69, "bond_order": 0.65, "charge": -0.87, "hydrogen_bonds_accepted": 1, "angle_from_the_leaving_atom": 122}]}, {"point": "saddle 2", "what": "Between the two ends of its descents, Si6–O18 forms and H26 moves from O13 to O5.", "unstable_mode_per_cm": "744i", "that_mode_mostly_changes": ["O5–H26", "O13–H26"], "free_energy_at_25_C_kJ_per_mol": {"ωB97M-V": 10.2, "PBE0-D3(BJ)": 20.3, "r²SCAN-D4": -1.2, "LC-ωPBE-D3(BJ)": 7.2, "ωB97M-V in C-PCM": 26.5}, "energy_without_thermal_terms_by_ωB97M-V_kJ_per_mol": -76.4, "centre": "Si6", "centre's_charge": 1.96, "centre's_neighbours": [{"atoms": "Si6–O5", "group": "O(Al), which leaves", "length_ang": 1.706, "bond_order": 0.61, "charge": -0.97, "hydrogen_bonds_accepted": 1}, {"atoms": "Si6–F7", "group": "F", "length_ang": 1.672, "bond_order": 0.53, "charge": -0.59, "hydrogen_bonds_accepted": 1, "angle_from_the_leaving_atom": 98}, {"atoms": "Si6–F8", "group": "F", "length_ang": 1.69, "bond_order": 0.54, "charge": -0.63, "hydrogen_bonds_accepted": 0, "angle_from_the_leaving_atom": 167}, {"atoms": "Si6–F9", "group": "F", "length_ang": 1.678, "bond_order": 0.54, "charge": -0.63, "hydrogen_bonds_accepted": 0, "angle_from_the_leaving_atom": 90}, {"atoms": "Si6–O16", "group": "OH", "length_ang": 1.723, "bond_order": 0.6, "charge": -0.86, "hydrogen_bonds_accepted": 1, "angle_from_the_leaving_atom": 91}, {"atoms": "Si6–O18", "group": "OH₂", "length_ang": 2.382, "bond_order": 0.16, "charge": -0.68, "hydrogen_bonds_accepted": 1, "angle_from_the_leaving_atom": 85}], "other_changing_bonds": [{"atoms": "O5–H26", "length_ang": 1.253, "bond_order": 0.36}, {"atoms": "O13–H26", "length_ang": 1.174, "bond_order": 0.46}]}, {"point": "intermediate 2", "what": "an adduct", "molecules": "AlSiH₁₃O₈F₃⁺ + H₂PO₄⁻", "free_energy_at_25_C_kJ_per_mol": {"ωB97M-V": -27.8, "PBE0-D3(BJ)": -16.6, "r²SCAN-D4": -36.7, "LC-ωPBE-D3(BJ)": -31.9, "ωB97M-V in C-PCM": -24.8}, "energy_without_thermal_terms_by_ωB97M-V_kJ_per_mol": -125.7, "centre": "Si6", "centre's_charge": 1.95, "centre's_neighbours": [{"atoms": "Si6–O5", "group": "OH(Al), which leaves", "length_ang": 1.796, "bond_order": 0.48, "charge": -0.86, "hydrogen_bonds_accepted": 0}, {"atoms": "Si6–F7", "group": "F", "length_ang": 1.723, "bond_order": 0.48, "charge": -0.6, "hydrogen_bonds_accepted": 1, "angle_from_the_leaving_atom": 89}, {"atoms": "Si6–F8", "group": "F", "length_ang": 1.686, "bond_order": 0.53, "charge": -0.64, "hydrogen_bonds_accepted": 0, "angle_from_the_leaving_atom": 177}, {"atoms": "Si6–F9", "group": "F", "length_ang": 1.686, "bond_order": 0.53, "charge": -0.64, "hydrogen_bonds_accepted": 0, "angle_from_the_leaving_atom": 91}, {"atoms": "Si6–O16", "group": "OH", "length_ang": 1.749, "bond_order": 0.57, "charge": -0.88, "hydrogen_bonds_accepted": 1, "angle_from_the_leaving_atom": 89}, {"atoms": "Si6–O18", "group": "OH₂", "length_ang": 1.88, "bond_order": 0.41, "charge": -0.72, "hydrogen_bonds_accepted": 0, "angle_from_the_leaving_atom": 88}]}, {"point": "saddle 3", "what": "Between the two ends of its descents, H33 moves from O18 to O15.", "unstable_mode_per_cm": "680i", "that_mode_mostly_changes": ["O18–H33", "O15–H33"], "free_energy_at_25_C_kJ_per_mol": {"ωB97M-V": -27.6, "PBE0-D3(BJ)": -20.4, "r²SCAN-D4": -42.8, "LC-ωPBE-D3(BJ)": -35.6, "ωB97M-V in C-PCM": -19.4}, "energy_without_thermal_terms_by_ωB97M-V_kJ_per_mol": -115.3, "note": "By ωB97M-V, with the thermal terms, it lies under a neighbouring minimum, and so is no barrier from that side.", "centre": "Si6", "centre's_charge": 1.94, "centre's_neighbours": [{"atoms": "Si6–O5", "group": "OH(Al), which leaves", "length_ang": 1.795, "bond_order": 0.47, "charge": -0.86, "hydrogen_bonds_accepted": 0}, {"atoms": "Si6–F7", "group": "F", "length_ang": 1.689, "bond_order": 0.53, "charge": -0.64, "hydrogen_bonds_accepted": 0, "angle_from_the_leaving_atom": 178}, {"atoms": "Si6–F8", "group": "F", "length_ang": 1.699, "bond_order": 0.52, "charge": -0.65, "hydrogen_bonds_accepted": 0, "angle_from_the_leaving_atom": 90}, {"atoms": "Si6–F9", "group": "F", "length_ang": 1.744, "bond_order": 0.46, "charge": -0.61, "hydrogen_bonds_accepted": 1, "angle_from_the_leaving_atom": 90}, {"atoms": "Si6–O16", "group": "OH", "length_ang": 1.765, "bond_order": 0.54, "charge": -0.86, "hydrogen_bonds_accepted": 1, "angle_from_the_leaving_atom": 88}, {"atoms": "Si6–O18", "group": "OH", "length_ang": 1.818, "bond_order": 0.48, "charge": -0.79, "hydrogen_bonds_accepted": 1, "angle_from_the_leaving_atom": 88}], "other_changing_bonds": [{"atoms": "O15–H33", "length_ang": 1.199, "bond_order": 0.43}, {"atoms": "O18–H33", "length_ang": 1.218, "bond_order": 0.4}]}, {"point": "intermediate 3", "what": "an adduct", "molecules": "AlSiH₁₃O₈F₃⁺ + H₂PO₄⁻", "free_energy_at_25_C_kJ_per_mol": {"ωB97M-V": -24.3, "PBE0-D3(BJ)": -13.6, "r²SCAN-D4": -33.9, "LC-ωPBE-D3(BJ)": -29.5, "ωB97M-V in C-PCM": -15.0}, "energy_without_thermal_terms_by_ωB97M-V_kJ_per_mol": -124.0, "centre": "Si6", "centre's_charge": 1.94, "centre's_neighbours": [{"atoms": "Si6–O5", "group": "OH(Al), which leaves", "length_ang": 1.827, "bond_order": 0.45, "charge": -0.86, "hydrogen_bonds_accepted": 0}, {"atoms": "Si6–F7", "group": "F", "length_ang": 1.74, "bond_order": 0.46, "charge": -0.61, "hydrogen_bonds_accepted": 1, "angle_from_the_leaving_atom": 88}, {"atoms": "Si6–F8", "group": "F", "length_ang": 1.696, "bond_order": 0.52, "charge": -0.65, "hydrogen_bonds_accepted": 0, "angle_from_the_leaving_atom": 178}, {"atoms": "Si6–F9", "group": "F", "length_ang": 1.705, "bond_order": 0.51, "charge": -0.65, "hydrogen_bonds_accepted": 0, "angle_from_the_leaving_atom": 88}, {"atoms": "Si6–O16", "group": "OH", "length_ang": 1.784, "bond_order": 0.51, "charge": -0.85, "hydrogen_bonds_accepted": 1, "angle_from_the_leaving_atom": 90}, {"atoms": "Si6–O18", "group": "OH", "length_ang": 1.766, "bond_order": 0.55, "charge": -0.88, "hydrogen_bonds_accepted": 1, "angle_from_the_leaving_atom": 89}]}, {"point": "saddle 4", "what": "Between the two ends of its descents, Si6–O5 breaks.", "unstable_mode_per_cm": "71i", "that_mode_mostly_changes": ["O5–Si6"], "free_energy_at_25_C_kJ_per_mol": {"ωB97M-V": 9.1, "PBE0-D3(BJ)": 22.6, "r²SCAN-D4": 1.1, "LC-ωPBE-D3(BJ)": 8.0, "ωB97M-V in C-PCM": 24.8}, "energy_without_thermal_terms_by_ωB97M-V_kJ_per_mol": -88.6, "centre": "Si6", "centre's_charge": 1.97, "centre's_neighbours": [{"atoms": "Si6–O5", "group": "OH(Al), which leaves", "length_ang": 2.402, "bond_order": 0.17, "charge": -0.86, "hydrogen_bonds_accepted": 1}, {"atoms": "Si6–F7", "group": "F", "length_ang": 1.677, "bond_order": 0.54, "charge": -0.63, "hydrogen_bonds_accepted": 0, "angle_from_the_leaving_atom": 79}, {"atoms": "Si6–F8", "group": "F", "length_ang": 1.658, "bond_order": 0.56, "charge": -0.63, "hydrogen_bonds_accepted": 0, "angle_from_the_leaving_atom": 175}, {"atoms": "Si6–F9", "group": "F", "length_ang": 1.68, "bond_order": 0.54, "charge": -0.63, "hydrogen_bonds_accepted": 0, "angle_from_the_leaving_atom": 82}, {"atoms": "Si6–O16", "group": "OH", "length_ang": 1.749, "bond_order": 0.56, "charge": -0.87, "hydrogen_bonds_accepted": 1, "angle_from_the_leaving_atom": 88}, {"atoms": "Si6–O18", "group": "OH", "length_ang": 1.72, "bond_order": 0.61, "charge": -0.88, "hydrogen_bonds_accepted": 1, "angle_from_the_leaving_atom": 82}]}, {"point": "the products' complex", "molecules": "AlH₁₁PO₉⁺ + SiOF₃⁻ + 2 H₂O", "free_energy_at_25_C_kJ_per_mol": {"ωB97M-V": -34.8, "PBE0-D3(BJ)": -33.8, "r²SCAN-D4": -46.0, "LC-ωPBE-D3(BJ)": -36.9, "ωB97M-V in C-PCM": -35.3}, "energy_without_thermal_terms_by_ωB97M-V_kJ_per_mol": -119.0, "centre": "Si6", "centre's_charge": 2.08, "centre's_neighbours": [{"atoms": "Si6–O5", "group": "OH₂(Al), which leaves", "length_ang": 7.081, "bond_order": 0, "charge": -0.72, "hydrogen_bonds_accepted": 0}, {"atoms": "Si6–F7", "group": "F", "length_ang": 1.602, "bond_order": 0.63, "charge": -0.58, "hydrogen_bonds_accepted": 0}, {"atoms": "Si6–F8", "group": "F", "length_ang": 1.602, "bond_order": 0.63, "charge": -0.58, "hydrogen_bonds_accepted": 0}, {"atoms": "Si6–F9", "group": "F", "length_ang": 1.603, "bond_order": 0.63, "charge": -0.58, "hydrogen_bonds_accepted": 0}, {"atoms": "Si6–O16", "group": "O", "length_ang": 1.561, "bond_order": 0.98, "charge": -1.03, "hydrogen_bonds_accepted": 3}]}], "barrier": {"at_25_C_kJ_per_mol": {"ωB97M-V": 45.3, "PBE0-D3(BJ)": 57.8, "r²SCAN-D4": 50.0, "LC-ωPBE-D3(BJ)": 47.1, "ωB97M-V in C-PCM": 56.3}, "range_over_the_methods_kJ_per_mol": 12.5, "that_range_as_percent_of_ωB97M-V's_barrier": 28, "by_ωB97M-V_it_runs": "from the reactants' complex to saddle 2", "its_parts_by_ωB97M-V_kJ_per_mol": {"energy_in_a_vacuum": 239.3, "the_continuum": -203.1, "zero_point_energy": 0.6, "thermal_enthalpy": -5.9, "minus_T_times_entropy": 14.4}, "the_same_rise_by_the_structures'_B3LYP-D4_kJ_per_mol": 53.6}, "rates": [{"celsius": 25, "barrier_by_ωB97M-V_kJ_per_mol": 45.3, "log10_of_the_rate_per_second_with_1_mol_per_L_of_etchant": {"ωB97M-V": 4.9, "PBE0-D3(BJ)": 2.7, "r²SCAN-D4": 4.0, "LC-ωPBE-D3(BJ)": 4.5, "ωB97M-V in C-PCM": 2.9}}, {"celsius": 80, "barrier_by_ωB97M-V_kJ_per_mol": 47.3, "log10_of_the_rate_per_second_with_1_mol_per_L_of_etchant": {"ωB97M-V": 5.9, "PBE0-D3(BJ)": 3.9, "r²SCAN-D4": 5.1, "LC-ωPBE-D3(BJ)": 5.5, "ωB97M-V in C-PCM": 4.3}}, {"celsius": 160, "barrier_by_ωB97M-V_kJ_per_mol": 50.4, "log10_of_the_rate_per_second_with_1_mol_per_L_of_etchant": {"ωB97M-V": 6.9, "PBE0-D3(BJ)": 5.2, "r²SCAN-D4": 6.2, "LC-ωPBE-D3(BJ)": 6.5, "ωB97M-V in C-PCM": 5.4}}], "another_path": {"mechanism": "associative: the centre takes a new group, and the bond breaks afterwards", "points": ["the reactants' complex", "saddle 1", "intermediate 1", {"point": "saddle 5", "what": "Between the two ends of its descents, H26 moves from O13 to O5 and H28 moves from O17 to O15.", "unstable_mode_per_cm": "692i", "that_mode_mostly_changes": ["O5–H26", "O13–H26"], "free_energy_at_25_C_kJ_per_mol": {"ωB97M-V": -21.7, "PBE0-D3(BJ)": -15.9, "r²SCAN-D4": -34.3, "LC-ωPBE-D3(BJ)": -25.7, "ωB97M-V in C-PCM": -13.7}, "energy_without_thermal_terms_by_ωB97M-V_kJ_per_mol": -103.8, "note": "By ωB97M-V, with the thermal terms, it lies under a neighbouring minimum, and so is no barrier from that side.", "centre": "Si6", "centre's_charge": 2.0, "centre's_neighbours": [{"atoms": "Si6–O5", "group": "OH(Al), which leaves", "length_ang": 1.659, "bond_order": 0.67, "charge": -0.95, "hydrogen_bonds_accepted": 0}, {"atoms": "Si6–F7", "group": "F", "length_ang": 1.633, "bond_order": 0.61, "charge": -0.59, "hydrogen_bonds_accepted": 0, "angle_from_the_leaving_atom": 116}, {"atoms": "Si6–F8", "group": "F", "length_ang": 1.717, "bond_order": 0.48, "charge": -0.61, "hydrogen_bonds_accepted": 1, "angle_from_the_leaving_atom": 92}, {"atoms": "Si6–F9", "group": "F", "length_ang": 1.742, "bond_order": 0.47, "charge": -0.61, "hydrogen_bonds_accepted": 1, "angle_from_the_leaving_atom": 92}, {"atoms": "Si6–O16", "group": "OH", "length_ang": 1.667, "bond_order": 0.7, "charge": -0.88, "hydrogen_bonds_accepted": 1, "angle_from_the_leaving_atom": 122}], "other_changing_bonds": [{"atoms": "O5–H26", "length_ang": 1.205, "bond_order": 0.4}, {"atoms": "O13–H26", "length_ang": 1.211, "bond_order": 0.42}, {"atoms": "O15–H28", "length_ang": 1.072, "bond_order": 0.58}, {"atoms": "O17–H28", "length_ang": 1.401, "bond_order": 0.26}]}, {"point": "intermediate 4", "what": "an adduct", "molecules": "AlSiH₁₁O₇F₃⁺ + H₂PO₄⁻ + H₂O", "free_energy_at_25_C_kJ_per_mol": {"ωB97M-V": -19.8, "PBE0-D3(BJ)": -11.6, "r²SCAN-D4": -27.2, "LC-ωPBE-D3(BJ)": -22.0, "ωB97M-V in C-PCM": -8.1}, "energy_without_thermal_terms_by_ωB97M-V_kJ_per_mol": -112.0, "centre": "Si6", "centre's_charge": 2.01, "centre's_neighbours": [{"atoms": "Si6–O5", "group": "OH(Al), which leaves", "length_ang": 1.691, "bond_order": 0.61, "charge": -0.86, "hydrogen_bonds_accepted": 0}, {"atoms": "Si6–F7", "group": "F", "length_ang": 1.628, "bond_order": 0.61, "charge": -0.59, "hydrogen_bonds_accepted": 0, "angle_from_the_leaving_atom": 116}, {"atoms": "Si6–F8", "group": "F", "length_ang": 1.703, "bond_order": 0.5, "charge": -0.61, "hydrogen_bonds_accepted": 1, "angle_from_the_leaving_atom": 90}, {"atoms": "Si6–F9", "group": "F", "length_ang": 1.722, "bond_order": 0.48, "charge": -0.61, "hydrogen_bonds_accepted": 1, "angle_from_the_leaving_atom": 90}, {"atoms": "Si6–O16", "group": "OH", "length_ang": 1.661, "bond_order": 0.72, "charge": -0.89, "hydrogen_bonds_accepted": 1, "angle_from_the_leaving_atom": 122}]}, {"point": "saddle 6", "what": "Between the two ends of its descents, Si6–O5 breaks and H33 moves from O18 to O16.", "unstable_mode_per_cm": "78i", "that_mode_mostly_changes": ["O5–Si6"], "free_energy_at_25_C_kJ_per_mol": {"ωB97M-V": 16.5, "PBE0-D3(BJ)": 22.1, "r²SCAN-D4": 5.7, "LC-ωPBE-D3(BJ)": 18.2, "ωB97M-V in C-PCM": 20.7}, "energy_without_thermal_terms_by_ωB97M-V_kJ_per_mol": -69.8, "centre": "Si6", "centre's_charge": 2.02, "centre's_neighbours": [{"atoms": "Si6–O5", "group": "OH(Al), which leaves", "length_ang": 2.471, "bond_order": 0.16, "charge": -0.94, "hydrogen_bonds_accepted": 0}, {"atoms": "Si6–F7", "group": "F", "length_ang": 1.622, "bond_order": 0.59, "charge": -0.58, "hydrogen_bonds_accepted": 1, "angle_from_the_leaving_atom": 78}, {"atoms": "Si6–F8", "group": "F", "length_ang": 1.608, "bond_order": 0.62, "charge": -0.58, "hydrogen_bonds_accepted": 0, "angle_from_the_leaving_atom": 77}, {"atoms": "Si6–F9", "group": "F", "length_ang": 1.637, "bond_order": 0.59, "charge": -0.61, "hydrogen_bonds_accepted": 0, "angle_from_the_leaving_atom": 170}, {"atoms": "Si6–O18", "group": "O", "length_ang": 1.57, "bond_order": 0.97, "charge": -1.05, "hydrogen_bonds_accepted": 2, "angle_from_the_leaving_atom": 84}], "other_changing_bonds": [{"atoms": "O16–H33", "length_ang": 1.036, "bond_order": 0.63}, {"atoms": "O18–H33", "length_ang": 1.491, "bond_order": 0.2}]}, "the products' complex"], "barrier_at_25_C_kJ_per_mol": {"ωB97M-V": 51.6, "PBE0-D3(BJ)": 57.3, "r²SCAN-D4": 54.6, "LC-ωPBE-D3(BJ)": 57.2, "ωB97M-V in C-PCM": 50.4}}, "net_reaction": {"about": "That bond's reaction with the neutral reagent, between separate molecules in the continuum with no explicit water, each at 1 mol/L but for water, which is pure. Against eight measured equilibria, ωB97M-V's net reactions are 28 kJ/mol (109%) too favourable for the four in which HF replaces a borate's OH, and 6 (47%) off on average for the rest.", "smiles": "O + [OH][Al]([OH])(<-[OH2])[O][Si](F)(F)F >> O[Si](F)(F)F + [OH][Al]([OH])([OH])<-[OH2]", "free_energy_at_25_C_kJ_per_mol": {"ωB97M-V": 27.1, "PBE0-D3(BJ)": 28.1, "r²SCAN-D4": 27.3, "LC-ωPBE-D3(BJ)": 29.3, "CCSD(T)": 28.9, "ωB97M-V in C-PCM": 28.3}, "energy_without_thermal_terms_by_ωB97M-V_kJ_per_mol": 51.0}, "other_saddles_or_held_points": {"about": "These are the structures' own B3LYP-D4 energies, with no thermal terms, above the reactants' complex. None is on the paths above.", "list": [{"between": ["the reactants' complex", "an adduct"], "is_a_saddle": false, "energy_kJ_per_mol": 45.2, "changing_bonds_ang": ["Si–O 3.37"]}, {"between": ["an adduct", "a side reaction's product"], "is_a_saddle": true, "energy_kJ_per_mol": 50.9, "changing_bonds_ang": ["Al–F 2.71", "O–H 1.25", "O–H 1.17", "O–H 1.04", "O–H 1.49"]}, {"between": ["intermediate 4", "an adduct"], "is_a_saddle": true, "energy_kJ_per_mol": 59.4, "changing_bonds_ang": ["O–H 1.46", "O–H 1.06", "O–H 1.23", "O–H 1.19"]}, {"between": ["an adduct", "an adduct"], "is_a_saddle": true, "energy_kJ_per_mol": 63.7, "changing_bonds_ang": ["O–H 1.48", "O–H 1.16", "O–H 1.27", "O–H 1.05"]}, {"between": ["an adduct", "an adduct"], "is_a_saddle": true, "energy_kJ_per_mol": 66.0, "changing_bonds_ang": ["Si–O 2.91"]}, {"between": ["the reactants' complex", "an adduct"], "is_a_saddle": true, "energy_kJ_per_mol": 75.9, "changing_bonds_ang": ["Si–O 2.71", "Si–O 1.99"]}, {"between": ["intermediate 2", "an adduct"], "is_a_saddle": true, "energy_kJ_per_mol": 76.0, "changing_bonds_ang": ["O–H 1.25", "O–H 1.17", "O–H 1.05", "O–H 1.44"]}, {"between": ["the products' complex", "intermediate 2"], "is_a_saddle": true, "energy_kJ_per_mol": 90.3, "changing_bonds_ang": ["O–Si 2.70"]}]}, "starts_in_the_search": 8920, "series": ["SiF₃ bound to a metal through O, in which what changes is the group that leaves", "SiF₃–OAl(OH)₂(H₂O) with each etchant"], "structures_ang": {"the separate cluster": ["O 1.405 0.826 1.718", "Al -0.058 0.468 0.868", "O -1.600 0.454 1.650", "O -0.196 1.809 -0.448", "O 0.146 -1.024 -0.011", "Si 0.246 -2.004 -1.217", "F -0.971 -3.029 -1.301", "F 0.281 -1.276 -2.635", "F 1.555 -2.912 -1.174", "H 1.425 1.574 2.329", "H -1.845 1.190 2.227", "H -0.971 1.849 -1.036", "H 0.582 2.076 -0.970"], "the reactants' complex": ["O -0.704 0.966 0.251", "Al -0.232 -0.759 0.901", "O 0.425 -1.387 -0.755", "O 1.515 -0.040 1.286", "O -0.880 -0.370 2.557", "Si -0.383 0.299 3.875", "F -1.513 0.325 5.004", "F 0.073 1.823 3.721", "F 0.859 -0.428 4.570", "O 2.364 2.144 0.181", "O 0.544 1.596 -4.414", "P 0.660 1.359 -2.809", "O 1.321 -0.007 -2.593", "O -0.772 1.360 -2.245", "O 1.497 2.521 -2.319", "O 0.374 -2.484 1.636", "O -1.943 -1.504 0.373", "O -2.536 -0.671 -2.031", "H -0.757 1.159 -0.764", "H -0.085 -2.082 -1.198", "H 1.844 0.806 0.825", "H 2.262 -0.654 1.346", "H 3.333 2.161 0.146", "H 2.060 2.290 -0.763", "H 0.033 0.904 -4.865", "H 0.819 -0.766 -1.531", "H -1.461 1.393 0.678", "H -0.108 -2.849 2.397", "H 0.567 -3.224 1.038", "H -2.242 -1.217 -0.553", "H -2.681 -1.347 0.982", "H -2.398 -1.352 -2.706", "H -1.858 0.034 -2.218"], "saddle 1": ["O 0.477 -2.252 -1.116", "Al 0.427 -0.994 0.385", "O 0.721 0.066 1.984", "O -0.990 -1.841 1.162", "O -0.552 0.260 -0.476", "Si -1.924 0.946 -0.802", "F -2.913 1.453 0.367", "F -2.703 0.678 -2.187", "F -1.441 2.481 -1.239", "O 1.739 -2.297 1.221", "O 2.716 4.379 0.809", "P 1.676 3.210 0.466", "O 0.427 4.061 -0.067", "O 1.358 2.548 1.776", "O 2.192 2.326 -0.639", "O -2.849 -1.008 -0.316", "O -1.854 -2.646 -2.272", "O 2.037 -0.217 -0.357", "H -0.398 -2.447 -1.575", "H -0.012 0.018 2.617", "H -0.917 -2.793 1.309", "H -2.405 -2.124 -1.642", "H 1.832 -2.245 2.187", "H 1.616 -3.236 1.008", "H 3.062 4.850 0.032", "H -0.262 3.509 -0.501", "H 1.118 -2.038 -1.812", "H -2.207 -1.428 0.375", "H -3.740 -0.987 0.066", "H 0.971 1.048 1.889", "H -2.175 -3.558 -2.203", "H 2.878 -0.516 0.020", "H 2.095 0.794 -0.469"], "intermediate 1": ["O -0.364 -1.816 -2.042", "Al 0.439 -0.654 -0.691", "O -0.635 0.803 -1.322", "O -1.023 -1.203 0.447", "O 1.326 0.364 0.444", "Si 1.814 0.525 1.968", "F 1.861 -1.250 2.245", "F 1.864 2.223 1.950", "F 3.430 0.501 2.282", "O 0.586 -0.978 -4.399", "O -1.374 2.522 0.418", "P -2.084 1.999 1.639", "O -3.373 2.935 1.825", "O -1.265 2.310 2.968", "O -2.479 0.544 1.604", "O 0.724 0.619 3.256", "O 1.791 -0.338 -2.073", "O 1.430 -2.238 -0.096", "H -1.304 -2.030 -1.934", "H -1.405 0.602 -1.875", "H -1.597 -0.493 0.909", "H -0.850 -1.898 1.100", "H 0.982 -1.589 -5.041", "H 0.109 -0.315 -4.924", "H 1.029 -3.119 -0.171", "H -3.946 2.686 2.570", "H -0.500 1.672 3.123", "H 0.435 -0.242 3.591", "H -0.199 -1.621 -3.000", "H 2.297 0.484 -1.966", "H 1.536 -0.418 -3.026", "H -0.932 1.502 -0.633", "H 1.678 -2.090 0.855"], "saddle 2": ["O -0.211 -2.091 1.252", "Al 0.874 -0.581 0.791", "O 2.281 -1.409 1.878", "O 2.188 0.844 0.513", "O -0.416 0.297 -0.151", "Si -2.102 0.396 -0.390", "F -2.118 0.076 -2.030", "F -3.776 0.596 -0.267", "F -1.987 2.065 -0.530", "O 0.313 0.310 2.417", "O -0.377 1.339 -3.755", "P 1.077 1.191 -3.057", "O 0.881 1.747 -1.594", "O 2.016 2.044 -3.848", "O 1.403 -0.297 -2.976", "O -2.301 -1.199 0.231", "O 1.547 -1.444 -0.760", "O -2.187 1.014 1.909", "H 0.059 -2.945 0.879", "H 2.208 -2.337 2.157", "H 2.265 1.503 1.223", "H 1.973 1.346 -0.320", "H 0.442 -0.132 3.270", "H -0.633 0.625 2.374", "H -1.078 0.868 -3.257", "H 0.184 1.087 -0.918", "H -1.150 -1.881 0.885", "H 1.482 -0.959 -1.690", "H -3.213 -1.465 0.408", "H 2.425 -1.852 -0.709", "H 3.214 -1.250 1.656", "H -2.872 0.536 2.406", "H -2.407 1.956 2.003"], "intermediate 2": ["O 2.272 -0.379 0.032", "Al 0.714 -0.691 1.156", "O 1.845 -1.882 2.236", "O 0.259 -2.124 -0.049", "O -0.156 0.657 0.176", "Si -1.499 1.822 0.426", "F -0.879 2.136 2.003", "F -2.801 2.851 0.722", "F -0.568 3.070 -0.221", "O -0.751 -1.110 2.154", "O 1.014 -0.277 -4.509", "P 0.429 -0.261 -3.020", "O 1.251 0.647 -2.121", "O 0.367 -1.701 -2.589", "O -1.011 0.369 -3.210", "O -2.165 1.334 -1.117", "O 1.323 0.737 2.362", "O -2.455 0.438 1.266", "H 2.041 -0.012 -0.880", "H 1.609 -2.825 2.260", "H 1.543 0.499 3.277", "H 0.305 -1.973 -1.057", "H -1.800 -0.281 1.707", "H -0.667 -1.025 3.114", "H 1.105 0.602 -4.916", "H 0.306 0.845 -0.677", "H 2.878 -1.124 -0.110", "H -2.875 1.918 -1.418", "H 0.606 1.417 2.403", "H -0.590 -2.552 0.141", "H 2.815 -1.839 2.190", "H -3.019 -0.036 0.634", "H -1.444 0.752 -2.364"], "saddle 3": ["O -0.659 -2.063 0.310", "Al -1.359 -0.443 -0.399", "O -2.200 -0.087 1.253", "O -2.914 -1.442 -0.988", "O 0.105 0.617 0.095", "Si 0.412 2.116 1.032", "F 0.720 3.503 1.947", "F 1.310 2.731 -0.272", "F -1.013 2.848 0.342", "O -0.470 -0.819 -2.059", "O 4.063 -1.888 -1.040", "P 2.663 -1.350 -0.447", "O 1.992 -0.439 -1.478", "O 1.799 -2.544 -0.082", "O 3.137 -0.538 0.777", "O -0.562 1.422 2.330", "O -2.238 1.115 -1.168", "O 1.921 1.340 1.687", "H 0.346 -2.276 0.157", "H -3.114 0.235 1.250", "H -3.503 -1.093 -1.679", "H -2.842 -2.402 -1.127", "H 0.547 -0.770 -1.988", "H -0.697 -1.642 -2.520", "H 3.954 -2.529 -1.762", "H 0.871 0.429 -0.504", "H -0.854 -2.243 1.243", "H -1.880 1.926 -0.721", "H -0.879 2.082 2.962", "H -2.137 1.250 -2.125", "H -1.610 0.570 1.822", "H 2.585 1.990 1.960", "H 2.506 0.394 1.194"], "intermediate 3": ["O 0.642 0.685 2.579", "Al 0.928 -0.511 1.058", "O 2.398 -1.314 2.042", "O 1.252 -1.704 -0.409", "O -0.442 0.416 0.213", "Si -2.231 0.696 0.452", "F -1.913 0.985 2.138", "F -3.883 1.004 0.688", "F -1.951 2.350 0.146", "O 2.213 0.695 0.299", "O 1.322 1.277 -4.276", "P 0.700 0.702 -2.918", "O 0.982 1.641 -1.756", "O 1.262 -0.686 -2.766", "O -0.851 0.690 -3.215", "O -2.427 -1.020 0.897", "O -0.260 -1.801 1.758", "O -2.471 0.346 -1.262", "H 0.891 0.390 3.469", "H 3.031 -0.750 2.519", "H 1.262 -1.313 -1.355", "H 0.705 -2.504 -0.435", "H 1.885 1.131 -0.559", "H 3.107 0.358 0.126", "H 1.059 2.190 -4.484", "H -0.092 1.041 -0.461", "H -0.319 0.930 2.603", "H -2.678 -1.547 0.125", "H -1.250 -1.562 1.431", "H -0.287 -1.925 2.720", "H 2.230 -2.088 2.607", "H -1.477 0.561 -2.403", "H -3.340 0.638 -1.572"], "saddle 4": ["O 2.523 0.213 1.573", "Al 0.722 -0.419 1.136", "O -0.032 0.543 2.624", "O 1.526 -1.636 -0.090", "O 0.397 0.957 -0.034", "Si -1.704 2.112 -0.188", "F -0.691 3.336 0.351", "F -3.089 3.006 -0.368", "F -1.164 2.410 -1.751", "O 1.068 -1.824 2.468", "O 0.789 0.250 -2.526", "P -0.134 -0.957 -2.996", "O -1.579 -0.564 -3.050", "O 0.214 -2.185 -2.177", "O 0.337 -1.170 -4.518", "O -1.965 1.710 1.493", "O -0.994 -1.146 0.769", "O -2.259 0.546 -0.633", "H 2.955 -0.122 2.377", "H -0.821 1.102 2.268", "H -1.059 -2.053 0.433", "H 2.442 -1.451 -0.351", "H 0.505 -1.875 3.258", "H 1.219 -2.732 2.157", "H 0.628 0.540 -1.565", "H 0.964 1.733 0.073", "H 2.758 1.153 1.494", "H 0.558 1.143 3.109", "H -2.685 1.073 1.610", "H 1.004 -1.889 -0.947", "H -1.577 -0.536 0.171", "H 1.231 -1.541 -4.605", "H -2.085 0.272 -1.566"], "the products' complex": ["O -1.644 0.116 -1.802", "Al -0.792 1.026 -0.453", "O -2.402 2.137 -0.195", "O -1.498 -0.300 0.797", "O -0.132 2.444 -1.610", "Si -0.119 -3.131 2.756", "F 0.218 -2.875 4.301", "F 0.616 -4.514 2.417", "F -1.679 -3.500 2.753", "O -0.029 1.948 1.070", "O 1.839 -2.105 -0.258", "P 1.327 -1.069 -1.337", "O 0.830 0.178 -0.595", "O 0.060 -1.731 -2.017", "O 2.422 -0.800 -2.320", "O 0.264 -1.953 1.807", "O 1.305 0.394 2.676", "O 1.809 1.733 -3.246", "H -1.726 0.588 -2.641", "H -2.708 2.394 0.692", "H -2.221 -0.833 0.431", "H -0.834 -0.952 1.188", "H 0.515 1.373 1.705", "H 1.245 -2.117 0.564", "H 2.583 2.312 -3.171", "H -3.186 1.822 -0.677", "H -0.731 -1.051 -2.026", "H 2.256 0.410 2.492", "H -0.775 2.970 -2.110", "H 0.998 -0.507 2.398", "H -0.547 2.560 1.614", "H 0.613 2.192 -2.244", "H 2.121 0.838 -2.958"], "saddle 5": ["O -1.124 -3.089 0.053", "Al 0.882 0.075 0.972", "O 2.412 -0.224 2.181", "O 1.851 1.708 0.441", "O -0.598 0.608 -0.038", "Si -2.248 0.433 -0.021", "F -3.119 1.780 -0.326", "F -2.289 0.062 -1.697", "F -2.329 0.822 1.675", "O 0.139 1.099 2.461", "O -0.740 0.708 -3.797", "P 0.689 1.083 -3.174", "O 0.404 1.843 -1.850", "O 1.449 1.851 -4.193", "O 1.374 -0.276 -2.800", "O -2.987 -1.033 0.273", "O 1.596 -0.861 -0.406", "O 0.108 -1.511 1.722", "H -0.689 -3.111 -0.814", "H 3.277 0.146 1.939", "H 1.721 2.492 0.999", "H 1.603 1.975 -0.478", "H 0.376 0.859 3.371", "H -0.847 1.126 2.400", "H -1.380 0.406 -3.111", "H -0.164 1.211 -0.987", "H -1.891 -2.483 -0.057", "H 1.459 -0.517 -1.758", "H -3.214 -1.180 1.204", "H 2.478 -1.232 -0.268", "H 2.570 -1.130 2.497", "H -0.466 -1.458 2.502", "H -0.303 -2.182 1.084"], "intermediate 4": ["O -0.410 -1.994 1.047", "Al 0.642 -0.398 1.088", "O 1.853 -1.278 2.348", "O 1.758 1.183 1.313", "O -0.603 0.684 0.092", "Si -2.250 0.716 -0.290", "F -3.003 2.152 -0.134", "F -1.882 1.093 -1.909", "F -2.628 0.364 1.354", "O -0.360 0.156 2.671", "O 0.324 1.974 -3.281", "P 1.590 2.095 -2.291", "O 1.026 2.373 -0.895", "O 2.523 3.093 -2.882", "O 2.267 0.664 -2.270", "O -3.061 -0.639 -0.806", "O 1.517 -0.878 -0.412", "O -1.272 -2.753 -1.291", "H -0.694 -2.354 0.143", "H 2.782 -0.993 2.371", "H 1.570 1.742 2.085", "H 1.684 1.774 0.504", "H -0.309 -0.387 3.475", "H -1.312 0.294 2.462", "H -0.477 1.604 -2.848", "H -0.036 1.376 -0.413", "H -1.140 -2.137 1.668", "H 1.945 0.033 -1.509", "H -3.516 -1.123 -0.100", "H 2.184 -1.569 -0.312", "H 1.852 -2.249 2.392", "H -1.944 -2.043 -1.380", "H -0.618 -2.575 -1.986"], "saddle 6": ["O -1.647 -0.977 1.457", "Al -1.193 0.655 0.570", "O -0.039 -2.923 1.945", "O -1.082 -0.290 -1.108", "O -0.742 2.238 -0.163", "Si 1.124 2.506 -1.760", "F -0.037 1.865 -2.693", "F 0.747 4.026 -1.395", "F 2.180 2.835 -2.966", "O -1.653 1.539 2.282", "O 0.713 -2.072 -1.535", "P 2.057 -1.932 -0.863", "O 3.000 -3.168 -1.256", "O 2.030 -1.882 0.646", "O 2.858 -0.693 -1.444", "O 0.611 0.419 1.075", "O -3.118 0.871 0.153", "O 1.897 1.590 -0.746", "H -2.505 -1.385 1.259", "H 0.797 -2.633 1.484", "H -0.994 -1.734 1.666", "H -0.953 0.329 -1.849", "H -1.472 2.790 -0.470", "H -1.213 2.388 2.456", "H 3.020 -3.368 -2.207", "H 0.190 -2.992 2.884", "H -1.601 1.019 3.101", "H 2.479 0.227 -1.193", "H 1.037 -0.474 1.078", "H -3.745 1.050 0.873", "H -3.546 0.235 -0.444", "H -0.380 -1.022 -1.241", "H 1.180 0.963 0.401"]}, "run_times": ["search by a learned potential (OrbMol-v2) plus a model of solvation (33 atoms): 1,161 s on 32 vCPUs (AMD EPYC).", "convergence of saddles, with the descents to their ends, by B3LYP-D4 in C-PCM water, in PySCF, 16 runs (33 atoms): 765 to 2,435 s each on 16 vCPUs (AMD EPYC, Intel Xeon).", "relaxation of the lowest candidates by B3LYP-D4 in C-PCM water, in PySCF, 11 runs (33 atoms): 406 to 1,484 s each on 16 vCPUs (AMD EPYC, Intel Xeon).", "search by a learned potential (OrbMol-v2) plus a model of solvation, 5 runs (13 to 33 atoms): 161 to 3,963 s each on 16 vCPUs (AMD EPYC, Intel Xeon).", "vibrations by B3LYP-D4 in C-PCM water, in PySCF, 12 runs (33 atoms): 1,182 to 3,067 s each on 32 vCPUs (AMD EPYC, Intel Xeon).", "def2-TZVPD single points in PySCF, in four functionals in SMD water, and in ωB97M-V also in C-PCM and a vacuum, 19 runs (33 atoms): 1,341 to 1,866 s each on 8 vCPUs (AMD EPYC, Intel Xeon).", "relaxation of the lowest candidates by B3LYP-D4 in C-PCM water, in PySCF, 4 runs (3 to 13 atoms): 16 to 320 s each on 4 vCPUs (AMD EPYC).", "vibrations by B3LYP-D4 in C-PCM water, in PySCF, 3 runs (13 to 20 atoms): 168 to 352 s each on 16 vCPUs (AMD EPYC, Intel Xeon).", "relaxation of the lowest candidates by B3LYP-D4 in C-PCM water, in PySCF, 2 runs (20 atoms): 146 to 182 s each on 8 vCPUs (AMD EPYC).", "def2-TZVPD single points in PySCF, in four functionals in SMD water, and in ωB97M-V also in C-PCM and a vacuum, 6 runs (3 to 20 atoms): 18 to 464 s each on 4 vCPUs (AMD EPYC, Intel Xeon).", "search by a learned potential (OrbMol-v2) plus a model of solvation, 3 runs (3 to 10 atoms): 10 to 229 s each on 4 vCPUs (AMD EPYC).", "vibrations by B3LYP-D4 in C-PCM water, in PySCF, 3 runs (3 to 10 atoms): 7 to 184 s each on 4 vCPUs (AMD EPYC)."]}